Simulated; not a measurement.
{"formula": "LiSrAlSb2", "space_group": "P3m1", "property": "relaxed structure and formation energy", "method": {"name": "r²SCAN+rVV10", "program": "dft"}, "notes": ["A learned potential took the relaxation's first steps, and DFT finished it. No distortion of lower symmetry was looked for, except any that an order of spins or orbitals brings, so the crystal may be unstable against one.", "The values with spin–orbit coupling rest on a further run, with no atom moved. All the others leave it out.", "The hull is built from a list of measured and predicted phases of these elements, in the same method. Most of those were relaxed by a learned potential and then loosely by DFT, which in a few left the potential's cell as it was.", "A label such as Sb1 counts that element's sites, in the structure's order.", "The formation energy is relative to bcc Li, fcc Sr (ferromagnetic in r²SCAN+rVV10, unlike the real metal; the moments lower that metal by about 8 meV per Sr atom), fcc Al and rhombohedral Sb.", "The relaxed crystal is itself among the listed phases, one from the Materials Project.", "Its two gaps alone don't show whether spin–orbit coupling has inverted the bands.", "With spin–orbit coupling a gap in r²SCAN+rVV10 is usually too narrow, unless the bands are inverted, so it needn't be nearer the real one than the gap without."], "caution": "Some of these results are doubtful; see the notes after them.", "structure": {"cell": {"a": 4.538, "c": 7.779}, "sites": [["Li", "1a", 0, 0, 0], ["Sr", "1b", "1/3", "2/3", 0.3409], ["Al", "1c", "2/3", "1/3", 0.7644], ["Sb", "1a", 0, 0, 0.6301], ["Sb", "1c", "2/3", "1/3", 0.0984]], "relaxed_in": "r²SCAN+rVV10", "before_relaxation": {"source": "a calculated one from the Materials Project", "space_group": "P3m1", "cell": {"a": 4.6, "c": 7.831}, "sites": [["Li", "1a", 0, 0, 0], ["Sr", "1b", "1/3", "2/3", 0.3404], ["Al", "1c", "2/3", "1/3", 0.7633], ["Sb", "1a", 0, 0, 0.6298], ["Sb", "1c", "2/3", "1/3", 0.0997]]}}, "values": {"formation_energy_eV_per_atom": -0.756, "energy_above_hull_meV_per_atom": 41, "cohesive_energy_eV_per_atom": 3.34, "band_gap_eV": 0.28, "gap_is_direct": true, "least_direct_gap_eV": 0.28, "density_g_per_cm3": 4.37, "volume_Å3_per_atom": 27.75, "magnetic_order": "none", "formation_energy_with_spin_orbit_eV_per_atom": -0.756, "band_gap_with_spin_orbit_eV": 0.08, "least_direct_gap_with_spin_orbit_eV": 0.08, "dimensions_of_bonding": 3, "is_polar": true, "nearest_neighbours_Å": {"Al–Sb": 2.6, "Li–Sb": 2.73, "Sr–Sb": 3.23}, "neighbours": {"Li": "4 Sb (3 at 2.73 and 1 at 2.88 Å), 3 Al at 3.20 Å and 3 Sr at 3.73 Å", "Sr": "6 Sb (3 at 3.23 and 3 at 3.45 Å) and 3 Li at 3.73 Å", "Al": "4 Sb (1 at 2.60 and 3 at 2.82 Å) and 3 Li at 3.20 Å", "Sb1": "3 Al at 2.82 Å, 1 Li at 2.88 Å and 3 Sr at 3.45 Å", "Sb2": "1 Al at 2.60 Å, 3 Li at 2.73 Å and 3 Sr at 3.23 Å"}, "lowest_mixture_of_other_formulas": [{"formula": "LiSrSb", "space_group": "Pnma", "share_of_atoms": 0.6, "formation_energy_eV_per_atom": -1.14, "structure_is_from": "the Materials Project"}, {"formula": "AlSb", "space_group": "F-43m", "share_of_atoms": 0.4, "formation_energy_eV_per_atom": -0.238, "structure_is_from": "the Materials Project"}], "energy_above_that_mixture_meV_per_atom": 23}, "notes_on_the_results": {"notes": ["With a gap as narrow as this crystal's, r²SCAN+rVV10 can put the wrong valley lowest, as it does in Ge.", "The crystal lies 41 meV per atom above another structure of this formula, one from our own calculations in space group P2/m. That structure has a formation energy of −0.797 eV per atom and 27.7 Å³ per atom, and is listed with 10 atoms in its primitive cell. On its own mesh of k-points, that structure's gap is 0.5 eV in r²SCAN+rVV10 (a full calculation, which looks between those k-points, may find it up to 1 eV narrower, or closed).", "No moments survive from a start with parallel spins.", "The band gap is direct, at Γ.", "In r²SCAN+rVV10, a gap as narrow as this crystal's is often half the real one, or less."], "on_the_method": {"known_error": "On compounds with a large volume per atom in our tests, it missed measured formation enthalpies by 0.06 eV per atom and volumes by 1.7% on average. Its competing phases and elements may have used any of our builds. Put on one zero, their energies agreed within 0.13 meV per atom in nine of ten, but about one magnetic run in fifty ended in another state."}}, "run_times": {"relaxation_and_ground_state": ["r²SCAN+rVV10 single point, 5 runs (5 atoms): from 8 s (144 k-points, light settings) to 14 s (320 k-points) on 4 vCPUs (Intel Xeon), summing to 55 s.", "r²SCAN+rVV10 relaxation (5 atoms, 196 k-points, 5 steps): 18 s on 4 vCPUs (Intel Xeon).", "r²SCAN+rVV10 single point with band energies, 3 runs (5 atoms, 196 k-points): from 10 s (bands at 3 k-points) to 18 s (bands at 117 k-points) on 4 vCPUs (Intel Xeon), summing to 43 s.", "r²SCAN+rVV10+SOC single point with band energies (5 atoms, 144 k-points, bands at 9 k-points): 22 s on 4 vCPUs (Intel Xeon).", "r²SCAN+rVV10+SOC single point with band energies (5 atoms, 144 k-points, with a search for the band edges over many further k-points): 11 s on 16 vCPUs (Intel Xeon).", "Together these used 12 vCPU-minutes."]}}